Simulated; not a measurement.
{"formula": "LaNi4Sn", "space_group": "Cmmm", "property": "surface energy and work function", "of": {"face": "(1 1 0)", "terminations": ["LaNi, with Ni at 1.40 Å beneath it as cut", "Ni, with NiSn at 0.84 Å beneath it as cut"]}, "method": {"name": "r²SCAN on a slab", "program": "dft", "known_error": "In our r²SCAN tests, work functions were 0.2 eV too low on average and up to 0.7 (37 faces of 16 crystals), and five elements' mean surface energies within 21% of measurement; compounds' are untested."}, "notes": ["The slab has no spin, so any moment that Ni would take up at the face is left out.", "The surface stress is rough: in our test on one face of a metal, it went from 0.8 to 1.9 N/m with the mesh and the thickness.", "The cut breaks 23.6 La–Ni (2.77 to 3.29 Å), 18.9 Ni–Ni (2.50 to 2.83 Å), 9.4 La–Sn (3.32 Å) and 4.7 Ni–Sn (2.57 Å) bonds per nm², for the two new faces together.", "The slab's two sides differ, so its energy and stress are their means, and any pair of numbers is in the order of the terminations.", "The slab is bare and stoichiometric. A learned potential (PET-OMat) chose its cut and starting positions, from which r²SCAN relaxed it, with its middle held. A reconstruction may have been missed, and no other thickness was tried.", "The values leave out spin–orbit coupling."], "values": {"mean_surface_energy_J_per_m2": 1.49, "work_function_eV": [3.08, 4.51], "mean_tensile_surface_stress_averaged_over_directions_N_per_m": 1.8, "outer_atoms_move_out_from_slab_middle_A": [{"Ni": -0.12, "La": 0.01}, {"Ni": -0.46}]}, "structure": {"cell": {"a": 5.204, "b": 8.868, "c": 4.122}, "sites": [["La", "2a", 0, 0, 0], ["Ni", "4f", 0.25, 0.25, 0.5], ["Ni", "4i", 0, 0.3121, 0], ["Sn", "2c", 0.5, 0, 0.5]], "relaxed_in": "r²SCAN", "starting_structure": "a guess, made by putting other elements into another crystal's structure, and relaxing or resizing it with learned potentials", "slab": {"atoms": 24, "thickness_A": 18.0, "surface_cell": {"a": 4.12, "b": 5.14, "gamma": 90.0}}}, "ground_state": {"method": "r²SCAN", "program": "dft", "energy_above_hull_meV_per_atom": 31, "magnetic_order": "none"}, "notes_on_the_results": {"notes": ["Another cut of this face gives 1.51 J/m², as the mean of its two sides."]}, "run_times": {"this_property": ["The learned potential PET-OMat, first guess at the structure, which DFT may not use (6 atoms): 7 s on 4 vCPUs (AMD EPYC).", "The learned potential PET-OMat, screening and relaxations of candidate slabs, 3 runs (at most 112 atoms): from 43 s (1 face) to 3.7 min (12 faces) on 16 vCPUs (AMD EPYC), summing to 5.5 min.", "r²SCAN relaxation in a fixed cell, 4 runs (cell with vacuum): from 46 s (24 atoms, 64 k-points, 6 steps) to 94 s (48 atoms, 36 k-points, 6 steps) on 16 vCPUs (AMD EPYC), summing to 4.0 min.", "r²SCAN single point, 7 runs: from 10 s (6 atoms, 2,310 k-points) to 3.2 min (48 atoms, 81 k-points, cell with vacuum) on 16 vCPUs, summing to 8.5 min.", "r²SCAN single point (6 atoms, 1,936 k-points): 44 s on 4 vCPUs (Intel Xeon).", "Together these used 4.8 vCPU-hours.", "These runs were for 4 cuts of its faces together."]}}